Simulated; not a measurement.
{"formula": "Sr3Co2O6", "space_group": "C2", "property": "band gap", "method": {"name": "HSE06, without phonons or spin–orbit coupling", "program": "dft", "known_error": "In our tests HSE06 left no gap in two magnets that are measured to have one of about 1 eV or more."}, "notes": ["The calculation keeps the crystal's symmetry, so it could miss a gap that needs orbitals or charges to order, or atoms to pair.", "The remaining notes are on the crystal's structure and ground state.", "The crystal's structure is within 0.1 Å of space group Immm.", "r²SCAN+U can choose the wrong magnetic order, or give one to a crystal that really has none.", "With a U, an order of the d orbitals can distort a crystal far more than it really does."], "caution": "The crystal's structure or ground state is in some doubt; see the notes after the results.", "values": {"band_gap_eV": 0.0, "sizes_of_the_largest_moments_within_atomic_spheres_μB": {"Co": 2.63, "O": 0.2}}, "structure": {"cell": {"a": 23.126, "b": 3.866, "c": 11.323, "beta": 119.22}, "sites": [["Sr", "2a", 0, 0, 0], ["Sr", "4c", 0.0007, 0.9996, 0.6847], ["Sr", "4c", 0.18, 0.0033, 0.8477], ["Sr", "4c", 0.18, 0.9959, 0.5122], ["Sr", "4c", 0.189, 0.9993, 0.1897], ["Co", "4c", 0.0964, 0.4959, 0.2619], ["Co", "4c", 0.0969, 0.5033, 0.9324], ["Co", "4c", 0.0977, 0.5006, 0.5973], ["O", "4c", 0.0004, 0.4997, 0.8565], ["O", "4c", 0.0828, 0.5009, 0.4272], ["O", "4c", 0.0849, 0.9996, 0.5859], ["O", "4c", 0.0858, 0.4969, 0.7427], ["O", "4c", 0.0964, 0.0014, 0.2467], ["O", "4c", 0.0969, 0.998, 0.9475], ["O", "4c", 0.1923, 0.4994, 0.032], ["O", "4c", 0.192, 0.4996, 0.3542], ["O", "4c", 0.1941, 0.4998, 0.6927]], "relaxed_in": "r²SCAN+U (U = 2.3 eV on Co)", "starting_structure": "a calculated one from the Materials Project"}, "ground_state": {"method": "r²SCAN+U", "program": "dft", "energy_above_hull_meV_per_atom": 38, "band_gap_eV": 0.0, "magnetic_order": "antiferromagnetic", "kind_of_order_is_decided_in_this_method": false}, "notes_on_the_results": {"notes": ["The remaining notes are on the crystal's structure and ground state.", "The crystal's relaxation began in space group Immm with 33 atoms in the primitive cell, and didn't keep that symmetry.", "The crystal lies 38 meV per atom above another structure of this formula, one from the Materials Project in space group R-3c.", "The magnetic order is undecided, since the lowest states are too close to rank with confidence.", "The crystal comes out as a metal with its U, which suits insulators: a U favours moments, and an order of charges or orbitals that would open a gap can be missed."]}, "run_times": {"this_property": ["HSE06 single point with band energies, 2 runs (33 atoms, 36 k-points, spin-polarised): 7.0 min (bands at 6 k-points) and 8.9 min (bands at 7 k-points) on 32 vCPUs (Intel Xeon).", "PBEsol+U single point, 2 runs (33 atoms, 10 k-points, spin-polarised): 47 s to 1.9 min each on 4 vCPUs (Intel Xeon).", "PBEsol+U search for the lowest filling of the orbitals (33 atoms, 10 k-points, spin-polarised, light settings): 20 min on 4 vCPUs (Intel Xeon).", "Together these used 10 vCPU-hours."]}}